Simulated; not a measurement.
{"formula": "Mg4Te3S", "space_group": "Pmn2_1", "property": "infrared spectrum", "method": {"name": "r²SCAN+rVV10, from the harmonic vibrations at Γ and the Born charges, with the response to a field in r²SCAN", "program": "dft", "known_error": "In our tests of r²SCAN on 200 measured infrared and Raman lines of 41 crystals, half of the frequencies were within 1.6% and nine in ten within 7%, soft ones worst, but no intensity was compared with a measurement."}, "notes": ["By symmetry, the optical modes are 10A2, seen in Raman spectra alone; and 13A1 + 9B1 + 13B2, seen in both Raman and infrared spectra.", "Only a few kinds of bond are examined in naming a mode's motion, so it may also stretch others.", "The lines are at their harmonic, transverse frequencies. Stability away from Γ wasn't calculated. Intensities are areas, averaged over directions and for a mole of the formula as it's written. A relative one has the largest as 100, and is null where symmetry forbids the line. Brackets give the direction of the field that is absorbed. Only the main shares of the kinetic energy are given.", "The values leave out spin–orbit coupling.", "The remaining notes are on the crystal's structure and ground state.", "The gap in r²SCAN+rVV10 is typically 20 to 30% too narrow, by our tests.", "With spin–orbit coupling a gap in r²SCAN+rVV10 is usually too narrow, so it needn't be nearer the real one than the gap without."], "caution": "Some of these results are doubtful; see the notes after them.", "structure": {"cell": {"a": 8.837, "b": 7.648, "c": 7.172}, "sites": [["Mg", "2a", 0, 0.1335, 0], ["Mg", "2a", 0, 0.8259, 0.4546], ["Mg", "4b", 0.2308, 0.6783, 0.0009], ["Te", "2a", 0, 0.1581, 0.6114], ["Te", "4b", 0.2481, 0.3301, 0.1127], ["S", "2a", 0, 0.8285, 0.1112]], "relaxed_in": "r²SCAN+rVV10", "starting_structure": "a calculated one from the Alexandria database"}, "values": {"infrared_active_lines": 35, "strongest_line_cm-1": 315, "its_intensity_km_per_mol": 403, "total_intensity_km_per_mol": 2505, "highest_polar_longitudinal_frequency_cm-1": 357, "lines": [{"frequency_cm-1": 42, "symmetry": "A2", "relative_intensity": null, "raman_active": true, "kinetic_energy": "Te 85%"}, {"frequency_cm-1": 45, "symmetry": "A1 (∥ c)", "relative_intensity": 0, "raman_active": true, "kinetic_energy": "Te 81%, Mg 17%"}, {"frequency_cm-1": 49, "symmetry": "A2", "relative_intensity": null, "raman_active": true, "kinetic_energy": "Te 71%, Mg 21%"}, {"frequency_cm-1": 61, "symmetry": "B1 (∥ a)", "relative_intensity": 0, "raman_active": true, "kinetic_energy": "Te 81%, Mg 18%"}, {"frequency_cm-1": 63, "symmetry": "A2", "relative_intensity": null, "raman_active": true, "kinetic_energy": "Te 84%"}, {"frequency_cm-1": 64, "symmetry": "B2 (∥ b)", "relative_intensity": 0, "raman_active": true, "kinetic_energy": "Te 84%, Mg 15%"}, {"frequency_cm-1": 70, "symmetry": "A1 (∥ c)", "relative_intensity": 0, "raman_active": true, "kinetic_energy": "Te 75%, Mg 19%"}, {"frequency_cm-1": 71, "symmetry": "B1 (∥ a)", "relative_intensity": 0, "raman_active": true, "kinetic_energy": "Te 82%, Mg 15%"}, {"frequency_cm-1": 75, "symmetry": "B2 (∥ b)", "relative_intensity": 0, "raman_active": true, "kinetic_energy": "Te 65%, Mg 23%"}, {"frequency_cm-1": 82, "symmetry": "A2", "relative_intensity": null, "raman_active": true, "kinetic_energy": "Te 86%"}, {"frequency_cm-1": 86, "symmetry": "B2 (∥ b)", "relative_intensity": 0, "raman_active": true, "kinetic_energy": "Te 80%, Mg 16%"}, {"frequency_cm-1": 86, "symmetry": "B1 (∥ a)", "relative_intensity": 0, "raman_active": true, "kinetic_energy": "Te 80%, Mg 16%"}, {"frequency_cm-1": 88, "symmetry": "A1 (∥ c)", "relative_intensity": 0, "raman_active": true, "kinetic_energy": "Te 78%, Mg 16%"}, {"frequency_cm-1": 94, "symmetry": "A1 (∥ c)", "relative_intensity": 0, "raman_active": true, "kinetic_energy": "Te 79%, Mg 15%"}, {"frequency_cm-1": 107, "symmetry": "B2 (∥ b)", "relative_intensity": 0, "raman_active": true, "kinetic_energy": "Te 96%"}, {"frequency_cm-1": 150, "symmetry": "A2", "relative_intensity": null, "raman_active": true, "kinetic_energy": "S 41%, Mg 39%, Te 19%"}, {"frequency_cm-1": 158, "symmetry": "B2 (∥ b)", "relative_intensity": 1, "raman_active": true, "kinetic_energy": "S 42%, Mg 35%, Te 23%"}, {"frequency_cm-1": 160, "symmetry": "B1 (∥ a)", "relative_intensity": 3, "raman_active": true, "kinetic_energy": "S 36%, Te 34%, Mg 29%"}, {"frequency_cm-1": 165, "symmetry": "A1 (∥ c)", "relative_intensity": 0, "raman_active": true, "kinetic_energy": "S 38%, Te 31%, Mg 30%"}, {"frequency_cm-1": 169, "symmetry": "A1 (∥ c)", "relative_intensity": 2, "raman_active": true, "kinetic_energy": "S 39%, Te 31%, Mg 30%"}, {"frequency_cm-1": 174, "symmetry": "B2 (∥ b)", "relative_intensity": 0, "raman_active": true, "kinetic_energy": "S 39%, Te 32%, Mg 29%"}, {"frequency_cm-1": 224, "symmetry": "B1 (∥ a)", "relative_intensity": 8, "raman_active": true, "kinetic_energy": "Mg 82%, Te 18%", "motion": "turns Mg₄S groups"}, {"frequency_cm-1": 227, "symmetry": "A2", "relative_intensity": null, "raman_active": true, "kinetic_energy": "Mg 83%, Te 17%", "motion": "stretches Mg–Te"}, {"frequency_cm-1": 229, "symmetry": "B2 (∥ b)", "relative_intensity": 2, "raman_active": true, "kinetic_energy": "Mg 83%, Te 17%", "motion": "stretches Mg–Te"}, {"frequency_cm-1": 232, "symmetry": "A1 (∥ c)", "relative_intensity": 19, "raman_active": true, "kinetic_energy": "Mg 83%, Te 17%", "motion": "stretches Mg–Te"}, {"frequency_cm-1": 232, "symmetry": "A1 (∥ c)", "relative_intensity": 98, "raman_active": true, "kinetic_energy": "Mg 85%, Te 15%", "motion": "stretches Mg–Te"}, {"frequency_cm-1": 235, "symmetry": "A2", "relative_intensity": null, "raman_active": true, "kinetic_energy": "Mg 84%, Te 16%", "motion": "stretches Mg–Te"}, {"frequency_cm-1": 239, "symmetry": "A1 (∥ c)", "relative_intensity": 2, "raman_active": true, "kinetic_energy": "Mg 85%, Te 15%", "motion": "bends Mg₄S groups"}, {"frequency_cm-1": 239, "symmetry": "B2 (∥ b)", "relative_intensity": 90, "raman_active": true, "kinetic_energy": "Mg 85%, Te 15%", "motion": "stretches Mg–Te"}, {"frequency_cm-1": 242, "symmetry": "B1 (∥ a)", "relative_intensity": 47, "raman_active": true, "kinetic_energy": "Mg 88%", "motion": "stretches Mg–Te"}, {"frequency_cm-1": 244, "symmetry": "A2", "relative_intensity": null, "raman_active": true, "kinetic_energy": "Mg 86%", "motion": "bends Mg₄S groups"}, {"frequency_cm-1": 245, "symmetry": "B1 (∥ a)", "relative_intensity": 38, "raman_active": true, "kinetic_energy": "Mg 87%", "motion": "bends Mg₄S groups"}, {"frequency_cm-1": 257, "symmetry": "A1 (∥ c)", "relative_intensity": 1, "raman_active": true, "kinetic_energy": "Mg 99%", "motion": "stretches Mg–Te"}, {"frequency_cm-1": 258, "symmetry": "B2 (∥ b)", "relative_intensity": 1, "raman_active": true, "kinetic_energy": "Mg 92%", "motion": "bends Mg₄S groups"}, {"frequency_cm-1": 258, "symmetry": "B1 (∥ a)", "relative_intensity": 4, "raman_active": true, "kinetic_energy": "Mg 95%", "motion": "turns Mg₄S groups"}, {"frequency_cm-1": 264, "symmetry": "A2", "relative_intensity": null, "raman_active": true, "kinetic_energy": "Mg 91%", "motion": "stretches Mg–Te"}, {"frequency_cm-1": 265, "symmetry": "B2 (∥ b)", "relative_intensity": 15, "raman_active": true, "kinetic_energy": "Mg 92%", "motion": "bends Mg₄S groups"}, {"frequency_cm-1": 300, "symmetry": "A1 (∥ c)", "relative_intensity": 3, "raman_active": true, "kinetic_energy": "Mg 97%", "motion": "stretches Mg–S symmetrically"}, {"frequency_cm-1": 307, "symmetry": "B2 (∥ b)", "relative_intensity": 8, "raman_active": true, "kinetic_energy": "Mg 91%", "motion": "stretches Mg–S"}, {"frequency_cm-1": 315, "symmetry": "B1 (∥ a)", "relative_intensity": 100, "raman_active": true, "kinetic_energy": "Mg 50%, S 49%", "motion": "stretches Mg–S antisymmetrically"}, {"frequency_cm-1": 317, "symmetry": "A1 (∥ c)", "relative_intensity": 27, "raman_active": true, "kinetic_energy": "Mg 54%, S 46%", "motion": "stretches Mg–S antisymmetrically"}, {"frequency_cm-1": 321, "symmetry": "A1 (∥ c)", "relative_intensity": 67, "raman_active": true, "kinetic_energy": "Mg 51%, S 48%", "motion": "stretches Mg–S antisymmetrically"}, {"frequency_cm-1": 322, "symmetry": "B2 (∥ b)", "relative_intensity": 37, "raman_active": true, "kinetic_energy": "Mg 60%, S 39%", "motion": "stretches Mg–S antisymmetrically"}, {"frequency_cm-1": 326, "symmetry": "B2 (∥ b)", "relative_intensity": 47, "raman_active": true, "kinetic_energy": "Mg 56%, S 44%", "motion": "stretches Mg–S antisymmetrically"}, {"frequency_cm-1": 326, "symmetry": "A2", "relative_intensity": null, "raman_active": true, "kinetic_energy": "Mg 53%, S 47%", "motion": "stretches Mg–S antisymmetrically"}]}, "ground_state": {"method": "r²SCAN+rVV10", "program": "dft", "energy_above_hull_meV_per_atom": 28, "magnetic_order": "none"}, "notes_on_the_results": {"notes": ["The second strongest line, at 232 cm⁻¹, is 98% as strong as the strongest, so a small error could make them change places.", "The Born charges, as means over directions and each element's atoms, are 1.94 for Mg, −1.84 for Te and −2.24 for S.", "The remaining notes are on the crystal's structure and ground state.", "Learned potentials relaxed some other structures of this formula and put them higher, and DFT didn't calculate them, so one may still be lower."]}, "run_times": {"this_property": ["r²SCAN+rVV10 finite-difference Γ-point phonons with their ground state (16 atoms, 24 k-points): 2.3 min on 16 vCPUs (AMD EPYC).", "r²SCAN DFPT permittivity and Born charges with their ground state (16 atoms, 24 k-points, further k-points of its own for the field's response): 40 s on 16 vCPUs (AMD EPYC).", "Together these used 48 vCPU-minutes."]}}